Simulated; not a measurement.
{"formula": "AgZn4In", "space_group": "F-43m", "property": "relaxed structure and formation energy", "method": {"name": "r²SCAN", "program": "dft", "known_error": "On alloys and other crystals with few anions or none in our tests, it missed measured formation enthalpies by 0.05 eV per atom and volumes by 1.5% on average. Its competing phases and elements may have used any of our builds. Put on one zero, their energies agreed within 0.13 meV per atom in nine of ten, but about one magnetic run in fifty ended in another state."}, "notes": ["A learned potential took the relaxation's first steps, and DFT finished it. No distortion of lower symmetry was looked for, except any that an order of spins or orbitals brings, so the crystal may be unstable against one.", "The hull is built from a list of measured and predicted phases of these elements, in the same method. Most of those were relaxed by a learned potential and then loosely by DFT, which in a few left the potential's cell as it was.", "In our tests the cohesive energies of 22 transition metals missed by 0.4 eV per atom on average, and a compound carries its elements' errors in proportion.", "The states at the Fermi level are averaged over about 0.1 eV.", "The formation energy is relative to fcc Ag, hcp Zn and tetragonal In.", "Our list of phases has no other structure of this formula, so none was compared."], "values": {"formation_energy_eV_per_atom": 0.045, "energy_above_hull_meV_per_atom": 79, "cohesive_energy_eV_per_atom": 1.81, "band_gap_eV": 0.0, "states_at_fermi_level_per_eV_per_atom": 0.22, "unenhanced_sommerfeld_coefficient_mJ_per_K2_per_mol_of_atoms": 0.52, "density_g_per_cm3": 8.16, "volume_Å3_per_atom": 16.43, "magnetic_order": "none", "dimensions_of_bonding": 3, "is_polar": false, "nearest_neighbours_Å": {"Zn–Zn": 2.58, "Ag–Zn": 3.04, "Zn–In": 3.04}, "neighbours": {"Ag": "12 Zn at 3.04 Å and 4 In at 3.18 Å", "Zn": "6 Zn (3 at 2.58 and 3 at 2.61 Å), 3 Ag at 3.04 Å and 3 In at 3.04 Å [icosahedron]", "In": "12 Zn at 3.04 Å and 4 Ag at 3.18 Å"}, "lowest_mixture_of_other_formulas": [{"formula": "AgZn5", "space_group": "P-62m", "share_of_atoms": 0.75, "formation_energy_eV_per_atom": -0.032, "structure_is_from": "OQMD"}, {"formula": "Ag3ZnIn8", "space_group": "Pm-3m", "share_of_atoms": 0.167, "formation_energy_eV_per_atom": -0.052, "structure_is_by_analogy": true}, {"formula": "ZnIn2", "space_group": "Fm-3m", "share_of_atoms": 0.083, "formation_energy_eV_per_atom": -0.011, "structure_is_from": "Alexandria"}], "energy_above_that_mixture_meV_per_atom": 79}, "structure": {"cell": {"a": 7.333}, "sites": [["Ag", "4a", 0, 0, 0], ["Zn", "16e", 0.6258, 0.6258, 0.6258], ["In", "4c", 0.25, 0.25, 0.25]], "relaxed_in": "r²SCAN", "before_relaxation": {"source": "a calculated one from the Alexandria database", "space_group": "F-43m", "cell": {"a": 7.451}, "sites": [["Ag", "4a", 0, 0, 0], ["Zn", "16e", 0.6258, 0.6258, 0.6258], ["In", "4c", 0.25, 0.25, 0.25]]}}, "notes_on_the_results": {"notes": ["No lower state came from starting with parallel spins.", "Its electrons could fill whole bands, but these overlap the next by at least 1.80 eV."]}, "run_times": {"relaxation_and_ground_state": ["The learned potential PET-MAD, first guess at the structure, which DFT may not use (6 atoms): 13 s on 4 vCPUs (AMD EPYC).", "r²SCAN single point, 5 runs (6 atoms): from 6 s (7×7×7 k-mesh, spin-polarised, light settings) to 9 s (1,024 k-points) on 4 vCPUs (AMD EPYC), summing to 35 s.", "r²SCAN relaxation (6 atoms, 7×7×7 k-mesh, 5 steps): 10 s on 4 vCPUs (AMD EPYC).", "r²SCAN single point with band energies (6 atoms, 432 k-points, bands at 96 k-points): 13 s on 4 vCPUs (AMD EPYC).", "Together these used 4.7 vCPU-minutes."]}}